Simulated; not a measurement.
{"formula": "Al7BN8", "space_group": "Cm", "property": "a dopant's or impurity's charge states, levels and formation energy", "of": {"defect": "interstitial Li"}, "series": ["Guests between the atoms in Al7BN8 (Cm)", "Li between the atoms in different crystals"], "results": {"r²SCAN": {"method": {"name": "r²SCAN supercell at one k-point, searched from several starting structures in PBEsol, corrected for its size, and set against HSE06's band edges, with the energies of the states that are stable or nearly so from a larger supercell of 240 atoms", "program": "VASP 6.6.1 for the supercells and the alignment of the band edges, and our DFT code for the host's permittivities, gap in HSE06 and competing phases, with our own scripts for the search, the relaxations and the size correction", "known_error": "As it's run here, against 10 measured levels of interstitials (all in Si or Ge), this method was 0.08 eV off on average, or 7% of the gap (18% at worst), where guessing mid-gap is 27% off. Any that it didn't find in the gap (2) count as at its edge. That passed our mark. The tests of the method as it's run here weren't blind: the calculation, and our rules for which values count, were refined after results on those cases had been seen, though nothing was fitted to them. Formation energies were checked only for 8 interstitial 3d metals in Si, and were 0.43 eV (16%) from measured ones on average, and mostly too low.", "formation_energies": "They are VASP's, all lowered by 0.04 eV, which is our DFT code's difference from it on single points at a charge of +1, each with its own elements. That is because VASP's PAW files here are lighter."}, "values": {"host_band_gap_in_HSE06_eV": 5.08, "stable_charges": [1, 0], "further_charges_may_be_stable": true, "transition_levels": [{"charges": "+1/0", "above_valence_band_eV": 3.88, "below_conduction_band_eV": 1.21}], "formation_energy_with_fermi_level_at_valence_band_top_eV": {"+1": -1.76, "0": 2.11}, "formation_energy_with_fermi_level_in_mid_gap_eV": 0.78, "growth_for_these_energies": {"favours_the_defect": "most", "chemical_potentials_from_elements_at_0_K_eV": {"Li": -0.19}, "in_equilibrium_with": ["the phases into which the crystal would decompose, in its place", "solid LiB₃ from the Materials Project", "solid Li₃BN₂ from the Materials Project", "solid BN from the Materials Project"]}, "unpaired_electrons": {"+1": 0, "0": 1}, "capture_of_a_carrier": {"charge_before": 0, "captures": "hole", "zero_phonon_line_eV": 3.87, "relaxation_energy_eV": 1.41, "mean_phonon_energy_meV": 84, "huang_rhys_factor": null, "classical_barrier_to_nonradiative_capture_eV": 1.07, "emission_peak_if_radiative_eV": 2.46, "emission_width_at_300_K_eV": 0.84}}, "bader_charges": {"method": "Bader's partition of r²SCAN's density in our DFT code, on VASP's structures and spins, in units of e. They are usually much smaller than formal charges.", "by_the_cell's_charge": {"+1": {"guest": 0.84, "nearest_neighbours": [{"element": "Al", "count": 1, "mean_charge": 2.5, "in_the_perfect_crystal": 2.5}, {"element": "N", "count": 3, "mean_charge": -2.45, "in_the_perfect_crystal": -2.43}]}, "0": {"guest": 0.85, "nearest_neighbours": [{"element": "B", "count": 1, "mean_charge": 1.47, "in_the_perfect_crystal": 2.16}, {"element": "N", "count": 4, "mean_charge": -2.46, "in_the_perfect_crystal": -2.43}]}, "−1": {"guest": 0.85, "nearest_neighbours": [{"element": "B", "count": 1, "mean_charge": 0.61, "in_the_perfect_crystal": 2.16}, {"element": "N", "count": 4, "mean_charge": -2.43, "in_the_perfect_crystal": -2.43}]}}}, "second_code": {"method": "Our DFT code repeated the stable states in r²SCAN as single points on VASP's structures and spins, with its own PAW files and its own energies of the elements. It then searched each for a lower electronic state, with the spin free and the atoms held. The structures, the band edges, any change in a larger supercell and any hydrogen-like estimate are taken from the first calculation, so those aren't checked.", "levels_above_valence_band": {"(+1/0)": {"VASP_eV": 3.88, "dft_eV": 3.88, "difference_as_percent_of_the_gap": 0.2}}, "formation_energy_from_the_elements_in_mid_gap": {"VASP_eV": 0.63, "dft_eV": 0.59, "difference_as_percent": -5.6}, "search_by_charge": {"+1": "It found no state more than 0.05 eV lower.", "0": "It found no state more than 0.05 eV lower.", "−1": "It found no state more than 0.05 eV lower."}}, "g0w0": {"method": "Our DFT code ran G₀W₀ from r²SCAN, without spin–orbit coupling, on the host's own cell, with a k-mesh of 3×3×3, and on the defect's closed shells, with the supercell's 96 sites and one k-point. A closed shell's quasiparticle gives the level with the atoms held, and our own code corrects that for the cell's size, taking its charge as a point. VASP's energy of the relaxation that follows is added where an electron leaves, and subtracted where one arrives. A level that takes several electrons at once is the mean of its steps. These levels weren't converged in the cell's size or checked against measurements, and a d or f level can depend strongly on the functional from which G₀W₀ starts.", "host's_gap_eV": 5.84, "levels": {"(+1/0)": {"r²SCAN's_level_as_percent_of_HSE06's_gap": 76, "G₀W₀'s_level_above_its_valence_band_eV": 4.34, "as_percent_of_its_gap": 74, "steps": [{"from_charge": 1, "to_charge": 0, "G₀W₀'s_level_with_the_atoms_held_eV": 5.63, "r²SCAN's_relaxation_energy_eV": 1.28, "change_in_a_larger_supercell_eV": -0.02}]}}}}, "HSE06": {"method": {"name": "HSE06 supercell at one k-point, with the atoms relaxed from where r²SCAN left them after a search in PBEsol, and corrected for its size, with r²SCAN's changes of energy in a larger supercell of 240 atoms", "program": "Our DFT code, after the semilocal runs in VASP 6.6.1, with our own scripts for the search, the relaxations and the size correction", "known_error": "As it's run here, against 9 measured levels of interstitials (all in Si or Ge), this method was 0.13 eV off on average, or 12% of the gap (28% at worst), where guessing mid-gap is 26% off. Any that it didn't find in the gap (2) count as at its edge. That missed our pass mark, since it lacked over a fifth of the levels. It gave no value for 1 more. The tests of the method as it's run here weren't blind: the calculation, and our rules for which values count, were refined after results on those cases had been seen, though nothing was fitted to them."}, "values": {"host_band_gap_eV": 5.04, "stable_charges": [1, 0], "further_charges_may_be_stable": true, "transition_levels": [{"charges": "+1/0", "above_valence_band_eV": 3.88, "below_conduction_band_eV": 1.17}], "capture_of_a_carrier": {"charge_before": 0, "captures": "hole", "zero_phonon_line_eV": 3.88, "relaxation_energy_eV": 1.34, "mean_phonon_energy_meV": 88, "huang_rhys_factor": null, "classical_barrier_to_nonradiative_capture_eV": 1.19, "emission_peak_if_radiative_eV": 2.53, "emission_width_at_300_K_eV": 0.84}}}, "DD-RSH-CAM": {"method": {"name": "DD-RSH-CAM supercell at one k-point, with the atoms relaxed from where r²SCAN left them after a search in PBEsol, and corrected for its size, with r²SCAN's changes of energy in a larger supercell of 240 atoms", "program": "Our DFT code, after the semilocal runs in VASP 6.6.1, with our own scripts for the search, the relaxations and the size correction", "known_error": "As it's run here, against 9 measured levels of interstitials (all in Si or Ge), this method was 0.23 eV off on average, or 20% of the gap (54% at worst), and mostly too high, where guessing mid-gap is 26% off. Any that it didn't find in the gap (2) count as at its edge. That missed our pass mark, since it lacked over a fifth of the levels. It gave no value for 1 more. The tests of the method as it's run here weren't blind: the calculation, and our rules for which values count, were refined after results on those cases had been seen, though nothing was fitted to them."}, "values": {"host_band_gap_eV": 5.89, "stable_charges": [1, 0], "further_charges_may_be_stable": true, "transition_levels": [{"charges": "+1/0", "above_valence_band_eV": 4.49, "below_conduction_band_eV": 1.4}], "capture_of_a_carrier": {"charge_before": 0, "captures": "hole", "zero_phonon_line_eV": 4.49, "relaxation_energy_eV": 1.42, "mean_phonon_energy_meV": 90, "huang_rhys_factor": null, "classical_barrier_to_nonradiative_capture_eV": 1.66, "emission_peak_if_radiative_eV": 3.07, "emission_width_at_300_K_eV": 0.87}}}}, "formation_energy_from_the_elements_in_mid_gap": {"about": "The guest comes from its element at 0 K, and any atom that it replaces returns to its own, so no compound limits their chemical potentials. The Fermi level is in the middle of HSE06's gap, and each method has its own lowest charge there. The elements have r²SCAN's structures and magnetic orders in each method, but for weak moments and moves worth under 0.05 eV, and any change that r²SCAN found in a larger supercell is added in each. Unless it's noted otherwise, the r²SCAN and rev-vdW-DF2 values are VASP's, shifted by our DFT code's difference from it on single points in r²SCAN. The HSE06 value comes from the same code and supercells as its levels, with no dispersion forces. The rev-vdW-DF2 value comes from single points in VASP on r²SCAN's structures and spins, at each charge within 0.5 eV of the lowest in r²SCAN. HSE06's and rev-vdW-DF2's formation energies haven't been checked against measurements.", "r²SCAN": {"program": "VASP, shifted towards our DFT code", "charge": 1, "energy_eV": 0.59}, "HSE06": {"program": "our DFT code", "charge": 1, "energy_eV": 0.6, "by_charge_with_fermi_level_at_valence_band_top_eV": {"+1": -1.92, "0": 1.96}}, "rev-vdW-DF2": {"program": "VASP, shifted towards our DFT code", "charge": 1, "energy_eV": 0.76}, "agreement": {"on_the_sign": "they agree", "spread_eV": 0.17, "spread_as_percent_of_the_mean_size": 26}}, "explaining_quantities": {"about": "These are for the first supercell, and the charges that came out stable, except those whose energy is only an estimate. Each functional relaxes from the last one's structure, and stops once it's predicted to gain under 8 meV more (16 in r²SCAN, after its first step), so distances may be a few hundredths of an Å off its own minimum, or still the last one's. One k-point can split bonds that should be equal, by as much as 6% for a soft centre in a narrow gap, and so a splitting of that size doesn't show a real distortion. A guest's move off its site may be false too. Orbitals are Kohn–Sham ones at the supercell's one k-point, which misses the band edges, and count from that functional's own valence-band top with no correction for the cell's charge, so they aren't transition levels. The nearest atoms needn't all be bonded.", "host_band_edges_on_r²SCAN's_structure_with_the_mean_potentials_aligned": {"r²SCAN": {"valence_band_top_eV": 0.0, "conduction_band_bottom_eV": 4.35}, "HSE06": {"valence_band_top_eV": -0.65, "conduction_band_bottom_eV": 4.43}}, "host_static_permittivity_in_r²SCAN_principal_values": [8.9, 9.5, 9.6], "r²SCAN": {"moments_and_shares": "within VASP's atomic spheres", "by_charge": {"+1": {"nearest_atoms_Å": {"N": [1.84, 1.86, 2.04, 2.28], "Al": [2.21, 2.28]}, "largest_move_of_a_host_atom_Å": 0.58, "the_cell's_moment_μB": 0, "highest_filled_orbital": {"eV": 0.08, "percent_on_the_guest": 2}, "lowest_empty_orbital": {"eV": 4.49, "percent_on_the_guest": 3}}, "0": {"nearest_atoms_Å": {"N": [1.82, 2.0, 2.01, 2.05], "B": [1.9], "Al": [2.26]}, "largest_move_of_a_host_atom_Å": 0.92, "the_cell's_moment_μB": 1, "moment_on_the_guest_μB": 0.02, "highest_filled_orbital": {"eV": 2.58, "percent_on_the_guest": 2}, "lowest_empty_orbital": {"eV": 4.77, "percent_on_the_guest": 6}}, "-1": {"is_settled": false, "nearest_atoms_Å": {"N": [1.97, 1.99, 2.19], "B": [1.91]}, "largest_move_of_a_host_atom_Å": 1.09, "the_cell's_moment_μB": 0, "highest_filled_orbital": {"eV": 2.67, "percent_on_the_guest": 1}, "lowest_empty_orbital": {"eV": 5.01, "percent_on_the_guest": 1}}}}, "HSE06": {"moments_and_shares": "Hirshfeld's and Voronoi's, in our DFT code", "by_charge": {"+1": {"nearest_atoms_Å": {"N": [1.83, 1.86, 2.03, 2.28], "Al": [2.21]}, "largest_move_of_a_host_atom_Å": 0.59, "the_cell's_moment_μB": 0, "highest_filled_orbital": {"eV": 0.06, "percent_on_the_guest": 2}, "lowest_empty_orbital": {"eV": 5.25, "percent_on_the_guest": 3}}, "0": {"nearest_atoms_Å": {"N": [1.99, 2.01, 2.05], "B": [1.89]}, "largest_move_of_a_host_atom_Å": 0.92, "the_cell's_moment_μB": 1, "moment_on_the_guest_μB": 0.02, "highest_filled_orbital": {"eV": 2.94, "percent_on_the_guest": 2}, "lowest_empty_orbital": {"eV": 5.45, "percent_on_the_guest": 4}}, "-1": {"is_settled": false, "nearest_atoms_Å": {"N": [1.96, 1.98, 2.18], "B": [1.9]}, "largest_move_of_a_host_atom_Å": 1.08, "the_cell's_moment_μB": 0, "highest_filled_orbital": {"eV": 2.87, "percent_on_the_guest": 1}, "lowest_empty_orbital": {"eV": 5.71, "percent_on_the_guest": 0}}, "-3": {"is_settled": false, "nearest_atoms_Å": {"N": [1.82, 1.95, 1.95, 2.14], "B": [1.9], "Al": [2.26]}, "largest_move_of_a_host_atom_Å": 1.06, "the_cell's_moment_μB": 0, "highest_filled_orbital": {"eV": 3.18, "percent_on_the_guest": 0}, "lowest_empty_orbital": {"eV": 5.84, "percent_on_the_guest": 1}}}}, "DD-RSH-CAM": {"moments_and_shares": "Hirshfeld's and Voronoi's, in our DFT code", "by_charge": {"+1": {"nearest_atoms_Å": {"N": [1.83, 1.85, 2.03], "Al": [2.21]}, "largest_move_of_a_host_atom_Å": 0.59, "the_cell's_moment_μB": 0, "highest_filled_orbital": {"eV": 0.08, "percent_on_the_guest": 2}, "lowest_empty_orbital": {"eV": 6.23, "percent_on_the_guest": 3}}, "0": {"nearest_atoms_Å": {"N": [1.99, 2.01, 2.04], "B": [1.89], "Al": [2.26]}, "largest_move_of_a_host_atom_Å": 0.92, "the_cell's_moment_μB": 1, "moment_on_the_guest_μB": 0.02, "highest_filled_orbital": {"eV": 3.06, "percent_on_the_guest": 2}, "lowest_empty_orbital": {"eV": 6.43, "percent_on_the_guest": 4}}, "-1": {"is_settled": false, "nearest_atoms_Å": {"N": [1.96, 1.98, 2.18], "B": [1.9]}, "largest_move_of_a_host_atom_Å": 1.07, "the_cell's_moment_μB": 0, "highest_filled_orbital": {"eV": 3.05, "percent_on_the_guest": 1}, "lowest_empty_orbital": {"eV": 6.62, "percent_on_the_guest": 1}}, "-3": {"is_settled": false, "nearest_atoms_Å": {"N": [1.82, 1.95, 1.95, 2.14], "B": [1.9], "Al": [2.26]}, "largest_move_of_a_host_atom_Å": 1.06, "the_cell's_moment_μB": 0, "highest_filled_orbital": {"eV": 3.41, "percent_on_the_guest": 0}, "lowest_empty_orbital": {"eV": 6.78, "percent_on_the_guest": 1}}}}}, "structure": {"host": {"relaxed_in": "r²SCAN", "relaxed_by": "our DFT code", "cell": {"a": 9.766, "b": 6.092, "c": 7.183, "beta": 132.7}, "sites": [["Al", "2a", 0, 0, 0], ["Al", "2a", 0.0951, 0, 0.6771], ["Al", "2a", 0.5158, 0, 0.004], ["Al", "4b", 0.2637, 0.2519, 0.5113], ["Al", "4b", 0.3422, 0.2447, 0.1726], ["B", "2a", 0.5887, 0, 0.6741], ["N", "2a", 0.3234, 0, 0.0039], ["N", "2a", 0.4203, 0, 0.671], ["N", "2a", 0.7938, 0, 0.9766], ["N", "2a", 0.9055, 0, 0.6749], ["N", "4b", 0.0727, 0.2707, 0.5221], ["N", "4b", 0.1504, 0.2458, 0.1743]], "starting_structure": "an ordered model of a disordered alloy, made by putting other elements into a structure from the Materials Project or the Crystallography Open Database and relaxing it with the learned potential PET-OMat"}, "defect_in_r²SCAN": {"supercell_vectors_Å": [[9.766, 0.0, 0.005], [4.883, -9.137, 0.003], [-0.018, 0.0, -10.558]], "the_16_nearest_atoms_from_the_guest_by_charge_Å": {"+1": [["N", -0.45, 1.74, 0.41], ["N", -0.69, -1.55, 0.76], ["N", -0.55, -0.1, -1.96], ["Al", 1.4, 1.6, 0.6], ["N", 1.77, -0.06, 1.43], ["Al", 1.36, -1.7, 0.68], ["B", -1.41, -0.53, 1.76], ["Al", -1.23, 1.53, -1.25], ["Al", -1.27, -1.65, -1.18], ["Al", 1.37, -0.11, -2.08], ["N", 1.88, 1.43, -1.19], ["N", 1.77, -1.66, -1.12], ["N", -0.76, -0.2, 3.1], ["N", -2.87, -0.19, 1.53], ["Al", 1.17, -0.12, 3.19], ["Al", -1.16, 3.01, 1.48]], "0": [["N", -0.1, 1.58, -0.89], ["B", -1.31, -1.18, 0.69], ["N", -0.41, -1.89, -0.51], ["N", -0.46, -0.5, 1.89], ["N", 2.01, -0.35, 0.22], ["Al", 1.71, 1.28, -0.73], ["Al", 1.47, -0.44, 2.01], ["Al", 1.54, -1.96, -0.6], ["N", -2.67, -0.53, 0.31], ["Al", -0.9, 1.17, -2.47], ["Al", -0.9, 2.74, 0.23], ["Al", -0.95, -1.91, -2.37], ["Al", -0.95, 1.11, 2.86], ["N", -0.29, 2.61, 1.97], ["N", -0.29, -0.41, -3.26], ["N", 2.18, 1.13, -2.48]], "-1, not settled": [["N", -0.08, -0.02, 1.81], ["B", -1.19, -0.03, -1.49], ["N", -0.23, 1.44, -1.32], ["N", -0.23, -1.48, -1.31], ["N", 2.16, -0.02, -0.36], ["Al", 1.73, -0.02, 1.5], ["N", -2.52, -0.02, -0.59], ["Al", 1.68, 1.51, -1.33], ["Al", 1.67, -1.55, -1.32], ["Al", -0.77, 1.57, 2.29], ["Al", -0.77, -1.62, 2.29], ["Al", -0.8, 3.01, -0.45], ["Al", -0.79, -3.06, -0.45], ["N", -0.15, 3.01, 1.29], ["N", -0.15, -3.06, 1.29], ["Al", -3.1, -0.02, 1.23]]}}}, "notes": {"on all the methods": ["Charges from +1 to −3 were calculated, in a supercell of 96 atoms whose images lie 9.8 Å apart. There, at one mean-value k-point, away from Γ, VASP relaxed 193 defect structures with PBEsol, and then, with r²SCAN, the best at each charge that the defect held. A relaxation stops, often at its first step in the second functional, once it is predicted to gain under 4 meV more in the first or 8 meV in the second (16 after its first step), and that gain is counted. One that runs out of steps may have up to 50 meV left. The size correction (after Kumagai and Oba) uses a static permittivity of 8.9 to 9.6 by axis. Of the structures in PBEsol, 108 began from random places, at charges of +1, 0, −1, −2 and −3, and one of these came to no usable end. An earlier best structure at each such charge was also relaxed further in PBEsol, towards a tolerance of 0.2 meV. Where PBEsol left other forms near the best there, the lowest few were relaxed in r²SCAN too. Last, one in PBEsol began from the best structure of a nearby charge. That stage, with its finds carried to nearby charges, lowered the first supercell's own state by 0.11 eV at +1, 0.57 eV at 0, 0.55 eV at −1, 0.49 eV at −2 and 0.32 eV at −3.", "Only its likeliest places and some random ones were calculated, so a lower one may have been missed.", "A guest that takes a host atom's site, and leaves that atom between the others, can count as this defect too, but the search often misses such forms. The values aren't compared with those of the two as separate defects, which may cost less.", "Only the nearest neighbours are listed, so longer bonds may be left out.", "Every value leaves out spin–orbit coupling, which in r²SCAN hardly changes the host's gap.", "The host was relaxed with its symmetry kept. On a coarser k-mesh that both codes took, VASP's gap with the supercell's PAW files differs from our DFT code's in HSE06 by −0.005 eV (−0.1%), and in DD-RSH-CAM by −0.019 eV (−0.3%).", "DD-RSH-CAM's share of exact exchange comes from the electronic permittivity in r²SCAN, and wasn't made self-consistent. Fitted to the screening in the random-phase approximation on r²SCAN's bands, its inverse range is 1.45 Å⁻¹.", "The search can still miss a lower structure. In 91 settled defects of a random sample, twelve further random starting structures at each charge that they held lowered the least energy at some Fermi level by over 0.1 eV in 11, in r²SCAN's first supercell. The median of those falls was 0.4 eV (17% of the gap), and the largest 1.9 eV. Counting unstable charges too, 27 of 424 states fell by over 0.1 eV. This record's search had one more round than was tested there, and how often that still misses a structure wasn't measured.", "At a charge of +1, −2 and −3, the search's last stage replaced its earlier state, for a gain of under 0.5 eV. That earlier state could still be the lower in a larger supercell or a hybrid.", "To scale any error here, 0.1 eV is 2% of this crystal's gap in HSE06. The tests and other runs of ours that the methods' notes cite mostly used earlier builds of the programs."], "on r²SCAN": ["Aligned by the mean electrostatic potential, HSE06's valence-band top lies 0.65 eV below r²SCAN's, and its conduction-band bottom 0.08 eV above r²SCAN's, whose gap is 4.35 eV with the supercell's settings. Unless it is said below, a deep level stays put while those edges move, so its depth changes by that edge's shift.", "With r²SCAN, VASP also relaxed the states that are stable or nearly so in a larger supercell, of 240 atoms whose images lie 14.4 Å apart, and corrected them likewise. That changed their energies by −0.03 eV at +1, −0.05 eV at 0, −0.03 eV at −1, −0.01 eV at −2 and +0.04 eV at −3. The results include those changes, while the structures and the relaxation that follows a capture are the first cell's. Any other charge takes the change of the nearest one that was repeated. Counting from the valence-band top, the first cell alone gave (+1/0) at 3.89 eV; (0/−1) at 4.58 eV. Not all of that is settled.", "At a charge of +1, it has 3 N at 1.84 to 2.04 Å and 1 Al at 2.21 Å. At a charge of 0, with one unpaired electron and 65% of the atoms' spin on one B, it has 4 N at 1.82 to 2.05 Å and 1 B at 1.90 Å, and one B atom has moved 0.9 Å away from it.", "These energies put the crystal 135 meV per atom above its competing phases of other formulas, so it is taken as level with them, which narrows the chemical potentials' range or fixes them. From its element at 0 K, whatever else that would form, it costs 0.19 eV less.", "At a charge of 0 the defect can capture a hole from the valence-band top, which frees 3.87 eV. The atoms then move, by 4.1 amu^½ Å in mass-weighted distance, and give 1.41 eV to phonons, so the emission peaks at 2.46 eV. Of that relaxation, 0.24 eV is the correction for the cell's size, mostly for the ions' polarisation beyond it. The motion and its forces are only those within the cell. By the forces that set off that motion, the phonons' mean energy is 84 meV. That makes the band 0.81 eV wide at half its height in the cold, and 0.84 eV at 300 K. The two states' parabolas cross 1.1 eV up, which is the classical barrier to capture without light. Any error in HSE06's gap passes into these energies. Stiff modes rule the phonons' mean energy, and far softer ones the atoms' motion, so that Huang–Rhys factor can't be trusted. In our tests of an earlier version of this method in GaN, emission peaks were 0.15 to 0.9 eV too low, or 4 to 26% of its gap.", "At a charge of −1 the defect has more electrons than its kind usually holds. The extra electrons may be trapped on the host's atoms beside it, and no run shows whether they would be lower if trapped far away.", "A charge more negative than 0 would be unusual for this defect, and isn't counted. Whether a charge more negative than 0 is stable isn't known, since that turns on an energy that this method can't give.", "These numbers aren't settled, and are only for information. With the Fermi level at the valence-band top, the formation energy came out at 6.70 eV at a charge of −1, 11.95 eV at −2 and 17.10 eV at −3. Counted from the valence-band top, the runs put the level (0/−1) at 4.59 eV.", "N₂ is taken as no richer than at 1000 K and 1 bar, and all else is at 0 K. With the Fermi level less than 1.76 eV above the valence-band top its energy is below zero, so it would form until it had pushed the Fermi level back. No growth is in equilibrium with so unstable a crystal. ", "HSE06 often makes so wide a gap too narrow, by a few tenths of an eV or, in the widest, by over 2 eV, so levels may lie further from one edge or both than is given, and one just inside the true gap may be missed. The edges' error also passes into the formation energies of charged states, and of those with a shallow or localised carrier.", "The chemical potentials rest on energies at 0 K in r²SCAN, by our DFT code, of the elements, the host and any competing phases, each relaxed within its symmetry and searched for lower magnetic states in small cells. Those phases were picked from lists of known and predicted crystals by earlier calculations and learned potentials' estimates, so one may have been missed. Unmeasured cells that seem to be only the host with a little of the guest weren't counted.", "The potentials depend on a compound of which our lists have no measured structure. If it isn't really so stable, the defect would usually cost less."], "on HSE06": ["Our DFT code then relaxed the perfect cell and five of the defect's structures in HSE06, on the same lattice. The perfect cell's atoms moved by up to 0.01 Å, which gained 0.01 eV, and the defect's structures were given the same moves beforehand. The valence-band top and the gap of 5.04 eV are HSE06's by our DFT code for the crystal's own cell, whose atoms were relaxed likewise, but on a k-mesh and with its symmetry kept. That narrowed the gap by 0.04 eV.", "The study in r²SCAN has these doubts. A charge more negative than 0 would be unusual for this defect, and isn't counted. Whether a charge more negative than 0 is stable isn't known, since that turns on an energy that this method can't give. The hybrid started only from its structures, so a level beside a charge of −1 isn't settled here either.", "At each structure's end our DFT code searched for a lower electronic state, with the net spin free. The atoms were held in that search, so it can miss a state that is lower only once they have moved. For the states that count it found none more than 0.03 eV lower.", "With r²SCAN, VASP also relaxed the states that are stable or nearly so in a larger supercell, of 240 atoms whose images lie 14.4 Å apart, and corrected them likewise. That changed their energies by −0.03 eV at +1, −0.05 eV at 0, −0.03 eV at −1, −0.01 eV at −2 and +0.04 eV at −3. HSE06 wasn't run in that cell, and its energies at those charges are given the same changes. Any other charge takes the change of the nearest one that was repeated.", "As the Fermi level rises through the gap, the defect's charge seems to go from +1 to 0, then −1, then −3. (+1/0) lies 3.88 eV above the valence-band top and 1.17 eV below the conduction-band bottom. (0/−1) isn't settled, and came out 4.45 eV above the valence-band top and 0.60 eV below the conduction-band bottom. (−1/−3) isn't settled, and came out 5.03 eV above the valence-band top and 0.02 eV below the conduction-band bottom. It takes more than one electron at once (negative U), and there the charge −2 lies 0.11 eV higher.", "Counting from the valence-band top, the study from r²SCAN's energies, in HSE06's gap of 5.08 eV on r²SCAN's structure, has (+1/0) at 3.87 eV; (0/−1) at 4.59 eV. Not all of that study's levels are settled.", "At a charge of +1, it has 3 N at 1.83 to 2.03 Å and 1 Al at 2.21 Å. At a charge of −1, it has 4 N at 1.80 to 2.18 Å and 1 B at 1.90 Å, and one B atom has moved 1.1 Å away from it. At a charge of −3, it has 4 N at 1.82 to 2.14 Å and 1 B at 1.90 Å, and one B atom has moved 1.1 Å away from it.", "The defect's own relaxation in HSE06 gained 0.01 eV at +1, 0.01 eV at 0, 0.02 eV at −1, 0.02 eV at −2 and 0.02 eV at −3.", "At a charge of 0 the defect can capture a hole from the valence-band top, which frees 3.88 eV. The atoms then move, by 4.1 amu^½ Å in mass-weighted distance, and give 1.34 eV to phonons, so the emission peaks at 2.53 eV. Of that relaxation, 0.24 eV is the correction for the cell's size, mostly for the ions' polarisation beyond it. The motion and its forces are only those within the cell. By the forces that set off that motion, the phonons' mean energy is 88 meV. That makes the band 0.81 eV wide at half its height in the cold, and 0.84 eV at 300 K. The two states' parabolas cross 1.2 eV up, which is the classical barrier to capture without light. Any error in HSE06's gap passes into these energies. Stiff modes rule the phonons' mean energy, and far softer ones the atoms' motion, so that Huang–Rhys factor can't be trusted. This hybrid's light, as it's calculated here, wasn't checked against measurement.", "That near the conduction-band bottom, and at so high a charge, (−1/−3) may not lie in the gap at all, given the error of the correction for the cell's size. At a charge of −1 or −3 the defect has more electrons than its kind usually holds. The extra electrons may be trapped on the host's atoms beside it, and no run shows whether they would be lower if trapped far away.", "HSE06 often makes so wide a gap too narrow, by a few tenths of an eV or, in the widest, by over 2 eV, so levels may lie further from one edge or both than is given, and one just inside the true gap may be missed."], "on DD-RSH-CAM": ["Our DFT code then relaxed the perfect cell and five of the defect's structures in DD-RSH-CAM, on the same lattice. The perfect cell's atoms hardly moved. The valence-band top and the gap of 5.89 eV are DD-RSH-CAM's by our DFT code for the crystal's own cell, whose atoms were relaxed likewise, but on a k-mesh and with its symmetry kept. That hardly changed the gap. DD-RSH-CAM's share of exact exchange falls from 100% at short range to 23% at long range, which is the inverse of the crystal's electronic permittivity, and is half way between at 0.3 Å.", "The study in r²SCAN has these doubts. A charge more negative than 0 would be unusual for this defect, and isn't counted. Whether a charge more negative than 0 is stable isn't known, since that turns on an energy that this method can't give. The hybrid started only from its structures, so a level beside a charge of −1 isn't settled here either.", "At each structure's end our DFT code searched for a lower electronic state, with the net spin free. The atoms were held in that search, so it can miss a state that is lower only once they have moved. For the states that count it found none more than 0.03 eV lower.", "With r²SCAN, VASP also relaxed the states that are stable or nearly so in a larger supercell, of 240 atoms whose images lie 14.4 Å apart, and corrected them likewise. That changed their energies by −0.03 eV at +1, −0.05 eV at 0, −0.03 eV at −1, −0.01 eV at −2 and +0.04 eV at −3. DD-RSH-CAM wasn't run in that cell, and its energies at those charges are given the same changes. Any other charge takes the change of the nearest one that was repeated.", "As the Fermi level rises through the gap, the defect's charge seems to go from +1 to 0, then −1, then −3. (+1/0) lies 4.49 eV above the valence-band top and 1.40 eV below the conduction-band bottom. (0/−1) isn't settled, and came out 5.07 eV above the valence-band top and 0.82 eV below the conduction-band bottom. (−1/−3) isn't settled, and came out 5.63 eV above the valence-band top and 0.27 eV below the conduction-band bottom. It takes more than one electron at once, but there the charge −2 lies 0.10 eV higher, so near that a negative U isn't shown.", "Counting from the valence-band top, the study from r²SCAN's energies, in HSE06's gap of 5.1 eV, has (+1/0) at 3.87 eV; (0/−1) at 4.59 eV. That puts (+1/0) 1.21 eV and (0/−1) 0.49 eV below HSE06's conduction-band bottom. Not all of that study's levels are settled.", "At a charge of +1, it has 3 N at 1.83 to 2.03 Å and 1 Al at 2.21 Å. At a charge of −1, it has 4 N at 1.80 to 2.18 Å and 1 B at 1.90 Å, and one B atom has moved 1.1 Å away from it. At a charge of −3, it has 4 N at 1.82 to 2.14 Å and 1 B at 1.90 Å, and one B atom has moved 1.1 Å away from it.", "The defect's own relaxation in DD-RSH-CAM gained 0.02 eV at +1, 0.01 eV at 0, 0.02 eV at −1, 0.02 eV at −2 and 0.03 eV at −3.", "At a charge of 0 the defect can capture a hole from the valence-band top, which frees 4.49 eV. The atoms then move, by 4.0 amu^½ Å in mass-weighted distance, and give 1.42 eV to phonons, so the emission peaks at 3.07 eV. Of that relaxation, 0.24 eV is the correction for the cell's size, mostly for the ions' polarisation beyond it. The motion and its forces are only those within the cell. By the forces that set off that motion, the phonons' mean energy is 90 meV. That makes the band 0.84 eV wide at half its height in the cold, and 0.87 eV at 300 K. The two states' parabolas cross 1.7 eV up, which is the classical barrier to capture without light. Any error in DD-RSH-CAM's gap passes into these energies. Stiff modes rule the phonons' mean energy, and far softer ones the atoms' motion, so that Huang–Rhys factor can't be trusted. This hybrid's light, as it's calculated here, wasn't checked against measurement.", "That near the conduction-band bottom, and at so high a charge, (−1/−3) may not lie in the gap at all, given the error of the correction for the cell's size. At a charge of −1 or −3 the defect has more electrons than its kind usually holds. The extra electrons may be trapped on the host's atoms beside it, and no run shows whether they would be lower if trapped far away."]}, "run_times": ["HSE06 single point, with a search for lower states, in our DFT code, 2 runs (96 to 97 atoms): 148 to 156 s each on 8 vCPUs (AMD EPYC).", "HSE06 relaxation, with a search for lower states, in our DFT code, 6 runs (96 to 97 atoms): 151 to 1,519 s each on 8 vCPUs (AMD EPYC, Intel Xeon).", "HSE06 band edges of the host in our DFT code (16 atoms): 18 s on 16 vCPUs (AMD EPYC).", "HSE06 relaxation of the host's own cell in our DFT code (16 atoms): 50 s on 8 vCPUs (AMD EPYC).", "HSE06 band edges of the host in our DFT code (16 atoms): 128 s on 8 vCPUs (Intel Xeon).", "DD-RSH-CAM single point, with a search for lower states, in our DFT code, 2 runs (96 to 97 atoms): 243 to 286 s each on 8 vCPUs (AMD EPYC, Intel Xeon).", "DD-RSH-CAM relaxation, with a search for lower states, in our DFT code, 6 runs (96 to 97 atoms): 151 to 1,590 s each on 8 vCPUs (AMD EPYC, Intel Xeon).", "DD-RSH-CAM band edges of the host in our DFT code (16 atoms): 27 s on 16 vCPUs (AMD EPYC).", "DD-RSH-CAM relaxation of the host's own cell in our DFT code (16 atoms): 93 s on 8 vCPUs (AMD EPYC).", "DD-RSH-CAM band edges of the host in our DFT code (16 atoms): 83 s on 8 vCPUs (AMD EPYC).", "HSE06 single point of a reference in our DFT code (1 atoms): 15 s on 8 vCPUs (Intel Xeon).", "r²SCAN single point, with a search for lower states, in our DFT code, 4 runs (96 to 97 atoms): 30 to 225 s each on 8 vCPUs (AMD EPYC, Intel Xeon).", "r²SCAN single point of a reference in our DFT code (1 atoms): 6 s on 8 vCPUs (Intel Xeon).", "G₀W₀ of the host in our DFT code (16 atoms): 20 s on 16 vCPUs (AMD EPYC).", "G₀W₀ of a doped supercell in our DFT code, 2 runs (97 atoms): 47 to 49 s each on 16 vCPUs (Intel Xeon)."]}